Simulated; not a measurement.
{"subject": "A step of wet etching: the Ta–O bond of TaO(OH)₂–OTaO(OH)₂, attacked in water by HF, with no further water molecules", "context": "The cluster is a free molecule that stands for one site of Ta₂O₅, with no lattice to hold it. A metal starts with at most four neighbours here, fewer than it has in many solids, and so may react far more easily than its film. Its levels include its uptake of water, which is taken to be fast, so they aren't like for like with a nonmetal's. It can take up only the case's own few waters, which it shares with any second metal, so it may still have too few. The etchant is met in dilute HF. Clusters and etchants are crossed systematically, so this needn't be a workable etch, and one step's rate isn't a film's etch rate.", "cluster_smiles": "[O]=[Ta]([OH])([OH])[O:2][Ta:1](=[O])([OH])[OH]", "etchant_smiles": "[FH:3]", "numbered_atoms": "1 is the centre, 2 leaves it, and 3 or an atom like it attacks. Protons on N, O, S and halogens are free to move, so the names are of the starting forms.", "total_charge": 0, "method": {"search": "A learned potential (OrbMol-v2), with a correction for the solvent that we fitted to DFT, searched at random for the complexes, intermediates and saddles, with protons passing directly or by way of the other molecules. It kept only paths on which the named etchant breaks the named bond, though a water may bind the centre too, and which leave the cluster's other bonds whole. So an attack by another of the molecules, on another bond or on a capping group may be faster. It also left out structures with a further bridge to a metal, which can be much lower. Most of that search ran on a quicker network that we taught to copy the potential, which then refined the lowest. A second search tried more of the waters on each metal, and other ways of sharing them and their protons, at the minima and saddles of the likelier paths, and a third did so again at those that then seemed to decide the barrier. DFT converged those that seemed clearly lower, and ωB97M-V chose among them. B3LYP-D4 binds each of a metal's ligands about 10 kJ/mol more weakly than ωB97M-V. That, and its liking for H₃O⁺, were then allowed for in choosing those forms, the paths and the side wells. All structures are closed shells, so no path by way of radicals, or of the solid's own electrons and holes, was searched.", "structures_and_vibrations": "B3LYP-D4 in PySCF, in a C-PCM continuum of water with SMD's radii (but at least 2 Å for metals), then converged the lowest candidates, followed each saddle downhill to both its ends by relaxations in short steps, and gave the vibrations, by differences of its forces. Its basis is def2-SVP on H to F, and def2-TZVP on heavier atoms without the main groups' f functions, with diffuse functions on N, chalcogens and halogens. Every structure, vibration and energy here is from DFT or beyond. ", "energies": "Final energies are single points by PySCF, in the def2-TZVPD basis with density fitting, in SMD's continuum of water at 25 °C, with SMD18's radii for Br and I and at least 2 Å for each metal. Elements past Kr have def2's scalar-relativistic core potentials, and there is no other relativity, no spin–orbit coupling and no counterpoise correction. The second continuum is C-PCM, with 1.2 times the van der Waals radii (1.32 Å for H, and at least 2.4 Å for metals) and no surface tensions. The values in a vacuum are on the same structures. There most ions with two or more negative charges don't bind their last electrons, which only the basis holds in. CCSD(T) is a composite estimate of its basis limit in a vacuum, with ωB97M-V's solvation energy added: Hartree–Fock in quadruple zeta, MP2's correlation extrapolated from triple and quadruple zeta (both by PySCF), and Psi4's DLPNO-CCSD(T) less its local MP2 in triple zeta, with its normal cut-offs, but for a tight one on pairs and looser ones on triples. The bases are jun-cc-pV(n+d)Z for H, B to F and Al to Cl, cc-pwCVnZ for the d block, and aug-cc-pwCVnZ less its highest diffuse shell for the heavier p block, with core potentials from Cu on. The d block's outer cores and the heavier p block's d shells are correlated, and other cores are frozen. On 14 small reactions of ours, the local approximation was 0.014 eV (0.6% of their mean size) from canonical CCSD(T) on average, and at most 0.04 eV (3%), and bound every complex a little too weakly.", "charges_and_bond_orders": "Charges, Wiberg's bond orders (both in intrinsic atomic orbitals) and frontier levels are ωB97M-V's in SMD. Atoms are numbered by their lines in that point's own structure, and angles are in degrees.", "free_energies": "A free energy adds to each method's energy the zero-point and thermal terms of a rigid rotor and harmonic oscillator, with Grimme's free-rotor entropy for soft modes, at 1 mol/L. Each state is the lowest arrangement that was found for it, with no symmetry number or entropy of conformers, so values are for one bond. Changes of conformer and of hydrogen bonds, the moves of protons away from an intermediate's centre or within the reactants' and products' complexes, and a metal's uptake of water are all taken to be fast.", "barriers_and_rates": "The barrier is the largest rise in free energy along the path, from the separate reactants, their complex, or any intermediate that is reached before that rise's top. B3LYP-D4, with estimated thermal terms, judges which minima off the path are so reached. But where such a minimum seemed deep enough to raise the barrier, and its way in lay within about 30 kJ/mol of that top, ωB97M-V at 25 °C settles it for all methods. Every method's barrier is along the path that is lowest by ωB97M-V, which needn't be its own lowest. Rates are Eyring's, with no tunnelling or recrossing. The continuum is that of pure water at 25 °C at every temperature, which is a rough stand-in for a hot or concentrated bath, and its own entropy is counted in the energy. Bringing molecules together costs a gas's entropy here, so a barrier from the separate reactants probably grows too fast with temperature, by roughly 15 kJ/mol in 100 K, and these rates give no reliable activation energy."}, "known_errors": "These calculations missed their check against measurements, in every method. On 31 measured rates of molecules in water, ωB97M-V's barriers are 13 kJ/mol (17%) off on average, which is over a hundredfold in rate. It orders 49 of 53 clearly different pairs of molecules' rates rightly, but its differences are about as far off as the measured ones are large. Against 19 etch rates of Si, Ge and their compounds, each taken as one site's barrier, it's 27 kJ/mol (30%) off, and orders only 16 of 21 clear pairs rightly, so it doesn't predict selectivities. Its 22 activation energies are 30 kJ/mol (51%) too low on average. No molecule tested an oxidation, fluoride's attack on Si, or any bond of Si or Ge but Si–O, and nothing tested HfO₂, ZrO₂, a low-k film or any III–V compound but AlN. For metals, ωB97M-V's barriers are 15 kJ/mol (29%) too low on average for eight exchanges on dissolved Al and Ga. Against nine etch rates of metals' oxides they are 44 (54%) too low, and order only 8 of 14 clear pairs rightly. In our own tests, three new searches in place of the one, with an earlier and less thorough way of following them up, moved 102 barriers by 4 kJ/mol (6%) on average, 13 of them by over 10, and by at most 26. Converging and vibrating the structures again in a triple-zeta basis on every atom moved 21 smaller cases' barriers by 1.2 kJ/mol (1.4%) on average, and by at most 4. The forces leave out the grid's response. Adding it, on a finer grid, moved 34 structures' free energies by 0.3 kJ/mol on average (0.4% of a typical barrier), and by at most 3.", "separate_reactants": {"about": "The zero of every level is the cluster alone at 1 mol/L, and the etchant together with its waters at 1 mol/L, each in the continuum. Its metal has taken up no more water there, so the other levels include any that it then binds.", "cluster": {"centre": "Ta6", "centre's_charge": 2.02, "centre's_neighbours": [{"atoms": "Ta6–O5", "group": "O(Ta), which leaves", "length_ang": 1.925, "bond_order": 0.86, "charge": -0.82, "hydrogen_bonds_accepted": 0}, {"atoms": "Ta6–O7", "group": "O", "length_ang": 1.758, "bond_order": 1.72, "charge": -0.82, "hydrogen_bonds_accepted": 0, "angle_from_the_leaving_atom": 108}, {"atoms": "Ta6–O8", "group": "OH", "length_ang": 1.923, "bond_order": 0.92, "charge": -0.82, "hydrogen_bonds_accepted": 0, "angle_from_the_leaving_atom": 110}, {"atoms": "Ta6–O9", "group": "OH", "length_ang": 1.923, "bond_order": 0.91, "charge": -0.82, "hydrogen_bonds_accepted": 0, "angle_from_the_leaving_atom": 110}], "highest_filled_eV": -11.182, "lowest_empty_eV": 0.544}, "etchant_with_its_waters": {"molecules": "HF", "highest_filled_eV": -14.328}}, "mechanism": "binding first: the metal takes a new group, beside its waters or in place of one, and the bond breaks afterwards", "lowest_path_found": [{"point": "the reactants' complex", "molecules": "Ta₂H₄O₇ + HF", "free_energy_at_25_C_kJ_per_mol": {"ωB97M-V": -5.7, "PBE0-D3(BJ)": -10.3, "r²SCAN-D4": -10.9, "LC-ωPBE-D3(BJ)": -8.2, "ωB97M-V in C-PCM": -5.7}, "energy_without_thermal_terms_by_ωB97M-V_kJ_per_mol": -37.2, "centre": "Ta6", "centre's_charge": 2.06, "centre's_neighbours": [{"atoms": "Ta6–O5", "group": "O(Ta), which leaves", "length_ang": 1.912, "bond_order": 0.9, "charge": -0.82, "hydrogen_bonds_accepted": 0}, {"atoms": "Ta6–O7", "group": "O", "length_ang": 1.774, "bond_order": 1.57, "charge": -0.75, "hydrogen_bonds_accepted": 1, "angle_from_the_leaving_atom": 108}, {"atoms": "Ta6–O8", "group": "OH", "length_ang": 1.913, "bond_order": 0.94, "charge": -0.8, "hydrogen_bonds_accepted": 0, "angle_from_the_leaving_atom": 110}, {"atoms": "Ta6–O9", "group": "OH", "length_ang": 1.913, "bond_order": 0.94, "charge": -0.8, "hydrogen_bonds_accepted": 0, "angle_from_the_leaving_atom": 110}], "imaginary_modes_counted_as_real_per_cm": ["30i"]}, {"point": "saddle 1", "what": "Between the two ends of its descents, Ta6–F10 forms and H15 moves from F10 to O1.", "unstable_mode_per_cm": "102i", "that_mode_mostly_changes": ["Ta6–F10"], "free_energy_at_25_C_kJ_per_mol": {"ωB97M-V": -3.1, "PBE0-D3(BJ)": -2.5, "r²SCAN-D4": -11.2, "LC-ωPBE-D3(BJ)": -0.2, "ωB97M-V in C-PCM": -5.9}, "energy_without_thermal_terms_by_ωB97M-V_kJ_per_mol": -44.6, "centre": "Ta6", "centre's_charge": 1.98, "centre's_neighbours": [{"atoms": "Ta6–O5", "group": "O(Ta), which leaves", "length_ang": 1.96, "bond_order": 0.78, "charge": -0.82, "hydrogen_bonds_accepted": 0}, {"atoms": "Ta6–O7", "group": "O", "length_ang": 1.753, "bond_order": 1.76, "charge": -0.78, "hydrogen_bonds_accepted": 0, "angle_from_the_leaving_atom": 103}, {"atoms": "Ta6–O8", "group": "OH", "length_ang": 1.929, "bond_order": 0.9, "charge": -0.82, "hydrogen_bonds_accepted": 0, "angle_from_the_leaving_atom": 115}, {"atoms": "Ta6–O9", "group": "OH", "length_ang": 1.928, "bond_order": 0.9, "charge": -0.82, "hydrogen_bonds_accepted": 0, "angle_from_the_leaving_atom": 115}, {"atoms": "Ta6–F10", "group": "FH", "length_ang": 2.67, "bond_order": 0.1, "charge": -0.54, "hydrogen_bonds_accepted": 0, "angle_from_the_leaving_atom": 79}], "other_changing_bonds": [{"atoms": "O1–H15", "length_ang": 1.436, "bond_order": 0.24}, {"atoms": "F10–H15", "length_ang": 1.013, "bond_order": 0.55}]}, {"point": "intermediate 1", "what": "an intermediate with the bond whole, and a new group other than water on the metal", "molecules": "Ta₂H₅O₇F", "free_energy_at_25_C_kJ_per_mol": {"ωB97M-V": -69.6, "PBE0-D3(BJ)": -61.8, "r²SCAN-D4": -73.2, "LC-ωPBE-D3(BJ)": -70.0, "ωB97M-V in C-PCM": -78.8}, "energy_without_thermal_terms_by_ωB97M-V_kJ_per_mol": -110.5, "centre": "Ta6", "centre's_charge": 2.13, "centre's_neighbours": [{"atoms": "Ta6–O5", "group": "O(Ta), which leaves", "length_ang": 1.939, "bond_order": 0.87, "charge": -0.81, "hydrogen_bonds_accepted": 0}, {"atoms": "Ta6–O7", "group": "OH", "length_ang": 1.925, "bond_order": 0.91, "charge": -0.82, "hydrogen_bonds_accepted": 0, "angle_from_the_leaving_atom": 90}, {"atoms": "Ta6–O8", "group": "OH", "length_ang": 1.926, "bond_order": 0.9, "charge": -0.81, "hydrogen_bonds_accepted": 0, "angle_from_the_leaving_atom": 94}, {"atoms": "Ta6–O9", "group": "OH", "length_ang": 1.928, "bond_order": 0.9, "charge": -0.82, "hydrogen_bonds_accepted": 0, "angle_from_the_leaving_atom": 93}, {"atoms": "Ta6–F10", "group": "F", "length_ang": 1.95, "bond_order": 0.67, "charge": -0.55, "hydrogen_bonds_accepted": 0, "angle_from_the_leaving_atom": 177}]}, {"point": "saddle 2", "what": "Between the two ends of its descents, Ta6–O5 breaks.", "unstable_mode_per_cm": "77i", "that_mode_mostly_changes": ["O5–Ta6"], "free_energy_at_25_C_kJ_per_mol": {"ωB97M-V": 1.7, "PBE0-D3(BJ)": 1.4, "r²SCAN-D4": -5.8, "LC-ωPBE-D3(BJ)": 2.3, "ωB97M-V in C-PCM": 8.3}, "energy_without_thermal_terms_by_ωB97M-V_kJ_per_mol": -42.8, "centre": "Ta6", "centre's_charge": 2.06, "centre's_neighbours": [{"atoms": "Ta6–O5", "group": "O(Ta), which leaves", "length_ang": 3.155, "bond_order": 0.04, "charge": -0.79, "hydrogen_bonds_accepted": 1}, {"atoms": "Ta6–O7", "group": "OH", "length_ang": 1.917, "bond_order": 0.94, "charge": -0.82, "hydrogen_bonds_accepted": 0, "angle_from_the_leaving_atom": 58}, {"atoms": "Ta6–O8", "group": "OH", "length_ang": 1.928, "bond_order": 0.87, "charge": -0.79, "hydrogen_bonds_accepted": 1, "angle_from_the_leaving_atom": 84}, {"atoms": "Ta6–O9", "group": "O", "length_ang": 1.748, "bond_order": 1.79, "charge": -0.76, "hydrogen_bonds_accepted": 0, "angle_from_the_leaving_atom": 162}, {"atoms": "Ta6–F10", "group": "F", "length_ang": 1.918, "bond_order": 0.71, "charge": -0.54, "hydrogen_bonds_accepted": 0, "angle_from_the_leaving_atom": 79}]}, {"point": "the products' complex", "molecules": "TaH₃O₄ + TaH₂O₃F", "free_energy_at_25_C_kJ_per_mol": {"ωB97M-V": -12.6, "PBE0-D3(BJ)": -16.6, "r²SCAN-D4": -21.6, "LC-ωPBE-D3(BJ)": -14.3, "ωB97M-V in C-PCM": -12.1}, "energy_without_thermal_terms_by_ωB97M-V_kJ_per_mol": -51.7, "centre": "Ta6", "centre's_charge": 2.09, "centre's_neighbours": [{"atoms": "Ta6–O5", "group": "O(Ta), which leaves", "length_ang": 3.979, "bond_order": 0, "charge": -0.79, "hydrogen_bonds_accepted": 1}, {"atoms": "Ta6–O7", "group": "OH", "length_ang": 1.912, "bond_order": 0.94, "charge": -0.81, "hydrogen_bonds_accepted": 0}, {"atoms": "Ta6–O8", "group": "OH", "length_ang": 1.887, "bond_order": 1.03, "charge": -0.8, "hydrogen_bonds_accepted": 0}, {"atoms": "Ta6–O9", "group": "O", "length_ang": 1.763, "bond_order": 1.65, "charge": -0.78, "hydrogen_bonds_accepted": 1}, {"atoms": "Ta6–F10", "group": "F", "length_ang": 1.919, "bond_order": 0.71, "charge": -0.54, "hydrogen_bonds_accepted": 0}]}], "barrier": {"at_25_C_kJ_per_mol": {"ωB97M-V": 71.3, "PBE0-D3(BJ)": 63.2, "r²SCAN-D4": 67.4, "LC-ωPBE-D3(BJ)": 72.2, "ωB97M-V in C-PCM": 87.0}, "range_over_the_methods_kJ_per_mol": 23.8, "that_range_as_percent_of_ωB97M-V's_barrier": 33, "by_ωB97M-V_it_runs": "from intermediate 1 to saddle 2", "its_parts_by_ωB97M-V_kJ_per_mol": {"energy_in_a_vacuum": 71.0, "the_continuum": -3.3, "zero_point_energy": 2.4, "thermal_enthalpy": -3.2, "minus_T_times_entropy": 4.4}, "the_same_rise_by_the_structures'_B3LYP-D4_kJ_per_mol": 56.1}, "rates": [{"celsius": 25, "barrier_by_ωB97M-V_kJ_per_mol": 71.3, "log10_of_the_rate_per_second_with_1_mol_per_L_of_etchant": {"ωB97M-V": 0.3, "PBE0-D3(BJ)": 1.7, "r²SCAN-D4": 1.0, "LC-ωPBE-D3(BJ)": 0.1, "ωB97M-V in C-PCM": -2.5}}, {"celsius": 80, "barrier_by_ωB97M-V_kJ_per_mol": 72.1, "log10_of_the_rate_per_second_with_1_mol_per_L_of_etchant": {"ωB97M-V": 2.2, "PBE0-D3(BJ)": 3.4, "r²SCAN-D4": 2.8, "LC-ωPBE-D3(BJ)": 2.1, "ωB97M-V in C-PCM": -0.1}}], "net_reaction": {"about": "That bond's reaction with the neutral reagent, between separate molecules in the continuum with no explicit water, each at 1 mol/L but for water, which is pure. Against eight measured equilibria, ωB97M-V's net reactions are 28 kJ/mol (109%) too favourable for the four in which HF replaces a borate's OH, and 6 (47%) off on average for the rest. Against the NBS tables (Wagman et al., J. Phys. Chem. Ref. Data 11, Suppl. 2, 1982), ωB97M-V in SMD hydrates a lone HF 14 kJ/mol (43%) too weakly, and a water 4 kJ/mol (16%) too strongly, which by itself makes the side with HF too high.", "smiles": "F + [O]=[Ta]([OH])([OH])[O][Ta](=[O])([OH])[OH] >> [O]=[Ta]([OH])([OH])[F] + [O]=[Ta]([OH])([OH])[OH]", "free_energy_at_25_C_kJ_per_mol": {"ωB97M-V": -27.2, "PBE0-D3(BJ)": -24.6, "r²SCAN-D4": -29.8, "LC-ωPBE-D3(BJ)": -27.6, "CCSD(T)": -17.4, "ωB97M-V in C-PCM": -20.1}, "energy_without_thermal_terms_by_ωB97M-V_kJ_per_mol": -15.5}, "other_saddles_or_held_points": {"about": "These are the structures' own B3LYP-D4 energies, with no thermal terms, above the reactants' complex. None is on the paths above.", "list": [{"between": ["the reactants' complex", "an intermediate with the bond whole, and a new group other than water on the metal"], "is_a_saddle": true, "energy_kJ_per_mol": 8.9, "changing_bonds_ang": ["Ta–F 2.66"]}]}, "starts_in_the_search": 13123, "series": ["MO(OH)₂–OMO(OH)₂, in which what changes is the element M", "TaO(OH)₂–OTaO(OH)₂ with each etchant"], "structures_ang": {"the separate cluster": ["O -0.142 1.440 -2.378", "Ta -0.532 1.682 -0.681", "O -2.404 2.093 -0.513", "O 0.510 3.146 0.005", "O -0.118 0.062 0.274", "Ta 0.558 -1.716 0.570", "O 1.246 -2.305 -0.937", "O -0.866 -2.887 1.118", "O 1.922 -1.690 1.924", "H -3.028 2.115 -1.255", "H 1.171 3.635 -0.509", "H -1.169 -3.655 0.610", "H 2.852 -1.922 1.772"], "the reactants' complex": ["O 0.937 0.514 -2.450", "Ta 1.308 -0.905 -1.484", "O 3.191 -0.942 -1.105", "O 0.828 -2.482 -2.470", "O 0.286 -0.800 0.155", "Ta -0.932 -0.031 1.412", "O -1.200 1.666 0.967", "O -0.190 -0.142 3.172", "O -2.588 -0.988 1.377", "F -1.256 3.882 -0.042", "H 3.824 -0.255 -1.368", "H 0.391 -2.477 -3.337", "H 0.071 0.613 3.724", "H -3.440 -0.629 1.080", "H -1.232 2.976 0.369"], "saddle 1": ["O 0.958 -1.549 -1.339", "Ta 1.853 -0.227 -0.534", "O 2.712 0.905 -1.816", "O 3.145 -0.935 0.688", "O 0.467 0.694 0.389", "Ta -1.440 0.795 0.825", "O -1.555 2.250 1.797", "O -2.612 1.119 -0.672", "O -2.081 -0.608 1.982", "F -1.379 -1.435 -0.642", "H 2.589 0.874 -2.779", "H 3.219 -1.865 0.958", "H -3.085 1.961 -0.770", "H -2.359 -0.424 2.893", "H -0.432 -1.554 -0.980"], "intermediate 1": ["O -1.656 0.279 1.713", "Ta -0.029 0.938 1.539", "O -0.099 2.855 1.426", "O 1.067 0.392 3.020", "O 0.579 0.155 -0.112", "Ta 0.037 -0.977 -1.590", "O -1.656 -1.310 -0.736", "O 1.495 -2.209 -1.335", "O 0.220 0.449 -2.875", "F -0.596 -2.107 -3.047", "H -0.906 3.392 1.366", "H 0.806 -0.223 3.723", "H 2.130 -2.110 -0.608", "H 0.471 1.346 -2.604", "H -1.861 -0.869 0.118"], "saddle 2": ["O 2.128 2.548 1.186", "Ta 0.630 1.707 0.317", "O -0.585 1.048 1.638", "O -0.275 2.989 -0.802", "O 1.172 0.336 -0.655", "Ta -0.923 -2.023 -0.683", "O 0.921 -2.315 -1.119", "O -1.142 -1.589 1.183", "O -1.673 -3.578 -0.958", "F -1.796 -0.757 -1.828", "H -0.845 0.094 1.605", "H -0.418 2.867 -1.754", "H -1.637 -2.134 1.815", "H 3.048 2.262 1.078", "H 1.396 -1.455 -1.021"], "the products' complex": ["O 0.268 -1.907 -0.383", "Ta -1.583 -1.486 -0.238", "O -2.375 -2.590 1.127", "O -2.449 -1.836 -1.922", "O -1.737 0.225 0.187", "Ta 1.955 1.654 0.586", "O 2.884 2.817 -0.615", "O 0.117 2.075 0.528", "O 2.137 -0.015 0.052", "F 2.626 1.779 2.380", "H -2.787 -2.242 1.934", "H -2.889 -1.158 -2.458", "H -0.610 1.397 0.394", "H 0.986 -1.235 -0.231", "H 3.457 2.521 -1.340"]}, "run_times": ["search by a learned potential (OrbMol-v2) plus a model of solvation, 4 runs (13 to 15 atoms): 181 to 934 s each on 16 vCPUs (AMD EPYC, Intel Xeon).", "convergence of saddles, with the descents to their ends, by B3LYP-D4 in C-PCM water, in PySCF, 4 runs (15 atoms): 406 to 763 s each on 8 vCPUs (AMD EPYC).", "relaxation of the lowest candidates by B3LYP-D4 in C-PCM water, in PySCF, 4 runs (13 to 15 atoms): 301 to 581 s each on 8 vCPUs (AMD EPYC).", "vibrations by B3LYP-D4 in C-PCM water, in PySCF, 6 runs (13 to 15 atoms): 224 to 364 s each on 16 vCPUs (AMD EPYC, Intel Xeon).", "def2-TZVPD single points in PySCF, in four functionals in SMD water, and in ωB97M-V also in C-PCM and a vacuum, 11 runs (2 to 15 atoms): 11 to 840 s each on 4 vCPUs (AMD EPYC, Intel Xeon).", "search by a learned potential (OrbMol-v2) plus a model of solvation, 3 runs (2 to 8 atoms): 11 to 170 s each on 4 vCPUs (AMD EPYC).", "relaxation of the lowest candidates by B3LYP-D4 in C-PCM water, in PySCF, 3 runs (2 to 8 atoms): 12 to 116 s each on 4 vCPUs (AMD EPYC).", "vibrations by B3LYP-D4 in C-PCM water, in PySCF, 3 runs (2 to 8 atoms): 7 to 147 s each on 4 vCPUs (AMD EPYC, Intel Xeon)."]}